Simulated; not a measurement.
{"formula": "Y3Ru2Ir", "space_group": "P4/mmm", "property": "optical response and colour of a metal", "method": {"name": "r²SCAN", "program": "dft", "known_error": "In our tests on 21 metals, its reflectance near 633 nm missed the measured one by 4 percentage points in the median, but by 19 to 28 in copper, TiN and AuAl₂, and in an earlier test by 38 in VN."}, "notes": ["The spectrum is that of independent particles, without local fields or spin–orbit coupling. The free electrons' damping isn't calculated, but taken as 0.1 eV. The transitions between bands are smeared by 0.1 eV, and their lifetimes, which would smooth peaks and dips, are left out.", "A reflectance is a flat surface's at normal incidence, and the colour is that of its mirror reflection in daylight. They and ε are means over polarisations. The film is free-standing and has that mean ε, and the sunlight is AM1.5G. The sphere is far smaller than the wavelength, and a value for a range is a mean over photon energy. The dip is the lowest clear local minimum from 390 to 750 nm, and its place is only rough.", "The lowest plasmon is taken as the first energy at which ε₁ rises through zero with an ε₂ under 2, or under 5 if that zero is sharp. The strongest peak of energy loss can lie far higher. Over 8 eV ε₁ often grazes zero, so the plasmon can be many eV wide, and another zero could have counted. Its energy hasn't been tested against measurement."], "values": {"unscreened_plasma_energy_of_free_electrons_eV": 6.09, "least_unscreened_plasma_energy_over_polarisations_eV": 5.95, "polarisation_of_plasmon_and_onset": "none, as they are those of the mean ε", "lowest_plasmon_eV": 11.59, "interband_onset_eV": null, "reflectance_percent": {"450 nm": 36, "550 nm": 43, "633 nm": 50, "650 nm": 51}, "permittivity_at_633_nm": {"ε1": -2.8, "ε2": 11}, "dip_in_reflectance": {"wavelength_nm": 410, "reflectance_percent": 36}, "interband_ε2": {"0.5 eV": 83, "0.75 eV": 27, "1 eV": 13, "1.25 eV": 9.8, "1.5 eV": 11, "2 eV": 9.9, "3 eV": 9.3, "5 eV": 11}, "plasmonic_quality_−ε1/ε2_at_633_nm": 0.27, "colour_CIELAB": {"L*": 72, "a*": 2, "b*": 8, "C*": 9}, "sunlight_absorbed_by_an_opaque_piece_percent": 39, "daylight_through_a_10_nm_film_percent": 40, "width_of_hyperbolic_range_eV": 0.0, "absorption_of_a_small_sphere_in_water_um2_per_um3": {"400 to 700 nm": 21, "700 to 1350 nm": 7.3}, "mean_interband_ε2_from_800_to_2500_nm": 23}, "structure": {"cell": {"a": 3.4, "c": 10.178}, "sites": [["Y", "1a", 0, 0, 0], ["Y", "2g", 0, 0, 0.3309], ["Ru", "2h", 0.5, 0.5, 0.1666], ["Ir", "1d", 0.5, 0.5, 0.5]], "relaxed_in": "r²SCAN", "starting_structure": "a calculated one from the Alexandria database"}, "ground_state": {"method": "r²SCAN", "program": "dft", "energy_above_hull_meV_per_atom": 52, "magnetic_order": "none"}, "notes_on_the_results": {"notes": ["The free electrons' plasma energy is 6.09 eV (6.2 across c and 6.0 along c). The mean ε₁ first rises through zero at 2.33 eV, but with an ε₂ of 10 that is too damped to count as a plasmon. The lowest zero that is sharp, or has little loss, is the plasmon at 11.59 eV.", "Up to 8 eV, the mean ε₂ of the transitions between bands has a local peak of 16 at 4.4 eV. It is already over 1 at 0.3 eV, the lowest energy that is looked at, so no onset is given. A clear window, in which it stays under 1 just above the plasmon, is looked for only where the plasmon lies under 5 eV.", "At 633 nm, depending on the polarisation, it reflects 47% across c and 54% along c, a contrast of 7 points.", "Between 0.5 and 5 eV, a small sphere of it in water absorbs with its most prominent peak at 2.44 eV, where its cross-section for each volume is 23 μm² per μm³ and ε is 0.08 + 10i for the polarisation that absorbs most. By 5 eV that cross-section has risen further, to 51. The sphere's plasmon needs ε₁ near −3.5 and a small ε₂.", "From 2.30 eV to 2.42 eV, ε₁ is negative for one polarisation and positive for another, and that is the widest of several such stretches. But to count as hyperbolic it has to be larger in size than ε₂ in both, and no such range is 0.05 eV wide. Within that stretch it comes nearest at 2.36 eV, where ε is −0.22 + 11i across c and 0.72 + 8.2i along c."]}, "run_times": {"this_property": ["r²SCAN single point with independent-particle optics (6 atoms, 486 k-points, 107 bands, k·p interpolation between the k-points): 66 s on 4 vCPUs (AMD EPYC)."]}}